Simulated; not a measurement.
{"formula": "Nb0.75Mn0.25B2", "space_group": "P6/mmm", "property": "random alloy", "of": {"alloy": "Nb1-xMnxB2", "x": 0.25}, "method": {"name": "r²SCAN on a special quasirandom cell of 60 atoms, at 0 K and without the entropy of mixing", "program": "The DFT code, and icet 4.0 for the arrangement", "known_error": "We have no test on such alloys, and in our tests on eight alloys of two metals, the mixing energy missed the measured or fitted one by 17 meV per atom on average, and by 48 in Cu–Au."}, "notes": ["In our tests on metals, r²SCAN made strong magnets' moments 14% too large on average, and gave moments to many that have no magnetic order, which can also shift a mixing energy.", "The distances are means over each shared site's 12 nearest atoms.", "Our list of phases has no other structure of this formula, so none was compared."], "values": {"mixing_energy_meV_per_atom": 5.4, "interaction_parameter_eV_per_shared_site": 0.087, "formation_energy_eV_per_atom": -0.644, "net_spin_moment_μB_per_atom": null, "mean_sizes_of_spin_moments_in_atomic_spheres_μB": {"Mn": 3.48}, "density_g_per_cm3": 6.4, "volume_Å3_per_atom": 9.08, "volume_above_vegards_law_percent": 2.2, "mean_nearest_neighbour_distances_Å": {"Nb–B": 2.44, "Mn–B": 2.42}}, "structure": {"cell": {"a": 3.073, "c": 3.33}, "sites": [[{"Nb": 0.75, "Mn": 0.25}, "1a", 0, 0, 0], ["B", "2d", "1/3", "2/3", 0.5]], "relaxed_in": "r²SCAN", "starting_structure": "one between the relaxed NbB2 and MnB2, both begun in the structure of NbB2, which is a calculated one from the Materials Project"}, "ground_state": {"method": "r²SCAN", "program": "dft", "energy_above_hull_meV_per_atom": 41}, "notes_on_the_results": {"notes": ["Among measured and predicted phases the hull is of Nb5B12 (R-3m) and NbMn2B4 (Immm), and lies 36 meV per atom below the end members in this structure, from which the mixing energy is taken.", "The mixing energy takes the end members on the cell's own k-points, and would be 5.1 meV per atom with them on their usual meshes. In our tests on small cells of metals, the k-points left errors of up to 4 meV per atom in the mixing energy.", "The cell's spins were started in the antiferromagnetic order that was found for MnB2. No other start was tried, so a lower state may exist, and a real alloy's spins may be disordered. The mixing energy is taken from each end member's own lowest state, which for NbB2 has no moments.", "The cell's net moment of 0.06 μB per atom doesn't count as a value, since it depends on how this one arrangement shares the atoms between the two directions of spin.", "The structure is the supercell's average, in NbB2's symmetry, and the atoms lie up to 0.07 Å from its sites. A learned potential took the relaxation's first steps, and DFT finished it.", "The formation energy is relative to antiferromagnetic δ-Mn (lower in r²SCAN than its usual form), bcc Nb and α-rhombohedral B."]}, "run_times": {"this_property": ["r²SCAN single point, 17 runs: from 2 s (3 atoms, 11×11×11 k-mesh, light settings) to 26 s (3 atoms, 3,600 k-points) on 4 vCPUs, summing to 2.8 min.", "r²SCAN single point, 2 runs (spin-polarised): 19 s (6 atoms, 1,800 k-points) and 6.1 min (60 atoms, 180 k-points) on 16 vCPUs (AMD EPYC).", "r²SCAN relaxation, 5 runs: from 4 s (3 atoms, 1,584 k-points, 6 steps) to 15 s (3 atoms, 1,911 k-points, spin-polarised, 9 steps) on 4 vCPUs (AMD EPYC), summing to 52 s.", "r²SCAN relaxation, 4 runs (spin-polarised): from 9 s (6 atoms, 792 k-points, 9 steps) to 4.5 min (60 atoms, 80 k-points, 5 steps) on 16 vCPUs (AMD EPYC), summing to 5.0 min.", "r²SCAN single point with band energies, 3 runs: from 6 s (3 atoms, 2,028 k-points, bands at 540 k-points) to 10 s (6 atoms, 2,048 k-points, bands at 40 k-points, spin-polarised) on 4 vCPUs (AMD EPYC), summing to 26 s.", "r²SCAN single point with band energies, 2 runs (6 atoms, 2,048 k-points, spin-polarised): 8 s (bands at 330 k-points) and 9 s (bands at 1,046 k-points) on 16 vCPUs (AMD EPYC).", "The learned potential PET-OMat, first guess at the structure, which DFT may not use (3 atoms): 8 s on 4 vCPUs (Intel Xeon).", "The learned potential PET-OMat, relaxations of the shaken end members, with the choice of their supercell (60 atoms): 14 s on 4 vCPUs (Intel Xeon).", "icet and the learned potential PET-OMat, search for a special quasirandom structure, and its relaxation to start DFT from (60 atoms): 17 s on 4 vCPUs (Intel Xeon).", "Together these used 3.4 vCPU-hours.", "Its runs, timed or not, include those on its pure end members."]}}